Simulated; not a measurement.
{"formula": "BaCaMgAs2", "space_group": "Cmc2_1", "property": "Bader charges", "method": {"name": "r²SCAN+rVV10, with Bader's analysis of the density", "program": "our DFT code", "known_error": "In our tests on over 100 crystals, our DFT code's and VASP's mean charges of an element differed by 0.01 e in the median, and by about 0.3 e at most, in perchlorates, where our DFT code's match a calculation with all the electrons."}, "notes": ["A Bader charge is not an oxidation state: in a salt it's usually smaller, and in an alloy it also counts how the atoms share the space.", "Our own script averages the atoms' charges, and gives any maximum of the density on a bond between two like atoms of a non-metal or metalloid to those atoms."], "caution": "The crystal's structure or ground state is in some doubt; see the notes after the results.", "values": {"mean_charges_e": {"Ba": 1.33, "Ca": 1.39, "Mg": 1.55, "As": -2.14}, "mean_basin_volumes_Å3": {"Ba": 29.6, "Ca": 14.5, "Mg": 7.2, "As": 44.2}}, "structure": {"cell": {"a": 4.451, "b": 17.702, "c": 7.095}, "sites": [["Ba", "4a", 0, 0.1983, 0], ["Ca", "4a", 0, 0.0257, 0.2939], ["Mg", "4a", 0, 0.4071, 0.127], ["As", "4a", 0, 0.1631, 0.5312], ["As", "4a", 0, 0.4455, 0.5034]], "relaxed_in": "r²SCAN+rVV10", "starting_structure": "a calculated one from the Open Quantum Materials Database"}, "ground_state": {"method": "r²SCAN+rVV10", "program": "our DFT code", "energy_above_hull_meV_per_atom": 0, "magnetic_order": "none"}, "notes_on_the_results": {"notes": ["The remaining notes are on the crystal's structure and ground state.", "At its size, the gap in r²SCAN+rVV10 is typically 20 to 40% too narrow, by our tests, and can be under half the real one."]}, "run_times": {"this_property": ["Our DFT code, r²SCAN+rVV10 single point with Bader charges (10 atoms, 160 k-points): 63 s on 4 vCPUs (AMD EPYC)."]}}